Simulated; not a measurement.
{"formula": "Li2Ba2BiP", "space_group": "P-6m2", "property": "effective masses", "method": {"name": "r²SCAN+rVV10 without spin–orbit coupling or phonons, as the bare bands' conductivity masses, averaged over each edge's carriers at 300 K", "program": "The DFT code and BoltzTraP2 26.3.1"}, "notes": ["A carrier's mass is the harmonic mean over directions.", "The distance to the next band is the least at one k-point, among the states within 0.1 eV of the edge.", "Spin–orbit coupling on its heavy atoms can change the masses markedly.", "Spin–orbit coupling splits a degenerate valence top, and can make the holes' density-of-states mass lighter.", "The remaining notes are on the crystal's structure and ground state.", "The ground state's two gaps alone don't show whether spin–orbit coupling has inverted the bands.", "Without spin–orbit coupling, the gap in r²SCAN+rVV10 of a compound of Pb, Bi or Po can be far wider than the real one, as it is in PbTe and Bi₂Te₃.", "With spin–orbit coupling a gap in r²SCAN+rVV10 is usually too narrow, unless the bands are inverted, so it needn't be nearer the real one than the gap without."], "caution": "Some of these results are doubtful; see the notes after them.", "structure": {"cell": {"a": 4.749, "c": 8.942}, "sites": [["Li", "1a", 0, 0, 0], ["Li", "1d", "1/3", "2/3", 0.5], ["Ba", "2i", "2/3", "1/3", 0.234], ["Bi", "1b", 0, 0, 0.5], ["P", "1c", "1/3", "2/3", 0]], "relaxed_in": "r²SCAN+rVV10", "starting_structure": "a calculated one from the Open Quantum Materials Database"}, "values": {"electron_mass_mₑ": 0.42, "electron_masses_by_direction_mₑ": {"in the ab plane": 0.34, "along c": 0.8}, "electron_density_of_states_mass_mₑ": 1.2, "effective_density_of_conduction_states_at_300_K_per_cm3": 3.3e+19, "conduction_bottom_at": "M", "distance_to_the_next_conduction_band_eV": 0.32, "hole_mass_mₑ": 0.42, "hole_masses_by_direction_mₑ": {"in the ab plane": 0.33, "along c": 0.92}, "hole_density_of_states_mass_mₑ": 0.69, "effective_density_of_valence_states_at_300_K_per_cm3": 1.4e+19, "valence_top_at": "Γ", "distance_to_the_next_valence_band_eV": 0.0}, "ground_state": {"method": "r²SCAN+rVV10", "program": "dft", "energy_above_hull_meV_per_atom": 38, "magnetic_order": "none"}, "notes_on_the_results": {"notes": ["Two bands meet at the valence top, to within 5 meV."], "on_the_method": {"known_error": "Spin–orbit coupling takes much of this crystal's gap, so these masses can be far off, which our tests don't cover."}}, "run_times": {"this_property": ["r²SCAN+rVV10 single point with band energies, 3 runs (6 atoms, 196 k-points): from 22 s (bands at 36 k-points) to 31 s (bands at 121 k-points) on 4 vCPUs (Intel Xeon), summing to 83 s.", "r²SCAN+rVV10 single point with band energies, 3 runs (6 atoms, 196 k-points): from 10 s (bands at 204 k-points) to 23 s (bands at 320 k-points) on 16 vCPUs (Intel Xeon), summing to 49 s.", "BoltzTraP2, band interpolation and Boltzmann transport (6 atoms, 5 bands, 450 irreducible k-points): 26 s on 4 vCPUs (AMD EPYC).", "Together these used 20 vCPU-minutes."]}}